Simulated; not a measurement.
{"formula": "RbK2(CO3)2", "space_group": "R-3m", "property": "Bader charges", "method": {"name": "r²SCAN, with Bader's analysis of the density", "program": "our DFT code", "known_error": "In our tests on over 100 crystals, our DFT code's and VASP's mean charges of an element differed by 0.01 e in the median, and by about 0.3 e at most, in perchlorates, where our DFT code's match a calculation with all the electrons."}, "notes": ["A Bader charge is not an oxidation state: in a salt it's usually smaller, and in an alloy it also counts how the atoms share the space.", "Our own script averages the atoms' charges, and gives any maximum of the density on a bond between two like atoms of a non-metal or metalloid to those atoms.", "Electrons between the atoms, as in an electride, count as an atom's unless the density has a maximum there.", "The remaining notes are on the crystal's structure and ground state.", "r²SCAN can give a metal moments that are too large, or that the real one lacks, and can choose the wrong order."], "caution": "The crystal's structure or ground state is in some doubt; see the notes after the results.", "values": {"mean_charges_e": {"Rb": 0.9, "K": 0.88, "C": 2.38, "O": -1.24}, "mean_basin_volumes_Å3": {"Rb": 26.6, "K": 19.1, "C": 3.1, "O": 16.9}}, "structure": {"cell": {"a": 5.519, "c": 21.688}, "sites": [["Rb", "3a", 0, 0, 0], ["K", "6c", 0, 0, 0.1955], ["C", "6c", 0, 0, 0.4313], ["O", "18h", 0.1339, 0.8661, 0.5687]], "relaxed_in": "r²SCAN", "starting_structure": "a calculated one from the Alexandria database"}, "ground_state": {"method": "r²SCAN", "program": "our DFT code", "energy_above_hull_meV_per_atom": 29, "magnetic_order": "ferromagnetic", "kind_of_order_is_decided_in_this_method": false}, "notes_on_the_results": {"notes": ["The basins leave out 10% of the cell, where the density is under 0.001 electrons per bohr³.", "The remaining notes are on the crystal's structure and ground state.", "The crystal's relaxation began in space group C2/m with 11 atoms in the primitive cell, and ended within 0.03 Å of the higher symmetry of space group R-3m.", "The magnetic order is undecided, since a rougher run with opposed spins, which are slight within the atomic spheres, ended near or below parallel spins and wasn't followed up.", "The ground state's Fermi level lies about 0.2 eV above a gap of about 0.4 eV, with 1 electron between them for every 11 atoms, and about 0.3 eV below a gap of about 4.0 eV, with 1 hole between them for every 11 atoms. The crystal's carriers and moments are those of holes in its anions' p bands. A functional without exact exchange spreads such holes too far, and so can a hybrid on the same symmetric structure. A real crystal would probably trap them, on single anions or in bonds between two, and not be a magnetic metal."]}, "run_times": {"this_property": ["Our DFT code, r²SCAN single point with Bader charges (11 atoms, 486 k-points, spin-polarised): 72 s on 16 vCPUs (Intel Xeon)."]}}